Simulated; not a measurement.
{"formula": "Ca5P4", "space_group": "Cmce", "property": "band gap under pressure", "method": {"name": "r²SCAN, from cells of slightly less and more volume with the shape and atoms relaxed, at 0 K", "program": "dft", "known_error": "In our tests of r²SCAN on nine mostly stiff crystals without moments, the gap's dE/d ln V was on average 1.0 eV from the measured one and its dE/dP 7 meV per GPa, though a soft crystal's error per GPa can be many times that."}, "structure": {"cell": {"a": 14.908, "b": 7.499, "c": 7.533}, "sites": [["Ca", "4a", 0, 0, 0], ["Ca", "16g", 0.147, 0.1688, 0.3364], ["P", "8d", 0.1962, 0, 0], ["P", "8f", 0, 0.1076, 0.6073]], "relaxed_in": "r²SCAN", "starting_structure": "a calculated one from the Open Quantum Materials Database"}, "values": {"gap_slope_with_pressure_meV_per_GPa": -32.4, "gap_slope_with_log_volume_eV": 1.8, "least_direct_gap_slope_with_log_volume_eV": 1.36, "hydrostatic_bulk_modulus_GPa": 55.4}, "ground_state": {"method": "r²SCAN", "program": "dft", "energy_above_hull_meV_per_atom": 0, "band_gap_eV": 0.88, "magnetic_order": "none"}, "notes_on_the_results": {"notes": ["With 2% less and more volume (steps of 0.02 in ln V), and the shape and atoms relaxed, the pressure changes by +1.15 and −1.07 GPa, which is a bulk modulus of 55.4 GPa. Each 1% of volume changes a by 0.35%, b by 0.32% and c by 0.33%.", "The r²SCAN gap changes by −37 meV when squeezed and by +35 meV when stretched, so dE/d ln V is 1.80 eV and dE/dP is −32.4 meV per GPa.", "The least direct gap changes by −28 meV when squeezed and by +26 meV when stretched, so its dE/d ln V is 1.36 eV and its dE/dP is −24.5 meV per GPa.", "The remaining notes are on the crystal's structure and ground state.", "At its size, the gap in r²SCAN is typically 20 to 40% too narrow, by our tests, and can be under half the real one."]}, "run_times": {"this_property": ["r²SCAN relaxation in a fixed cell, 6 runs (18 atoms, 90 k-points): from 11 s (1 step) to 22 s (4 steps) on 16 vCPUs (AMD EPYC), summing to 98 s.", "r²SCAN single point with band energies, 3 runs (18 atoms, bands at 33 k-points): from 10 s (72 k-points) to 11 s (48 k-points) on 16 vCPUs (AMD EPYC), summing to 31 s.", "Together these used 34 vCPU-minutes."]}}